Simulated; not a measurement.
{"formula": "CdGaAsS", "space_group": "R3m", "property": "surface energy and band edges", "of": {"face": "(1 1 -2 0)", "termination": "CdGaAsS, with CdGaAsS at 2.03 Å beneath it as cut"}, "method": {"name": "r²SCAN on a slab, with HSE06 for the band edges that are marked so", "program": "dft", "known_error": "In our tests on ten faces, ionisation energies were on average 0.4 eV off in HSE06 and 0.8 in r²SCAN, and up to 1.1 and 1.7 too low (MgO), and seven faces' affinities 0.3 and 0.4 eV off on average, and up to 0.9 and 1.2; the surface energy is untested."}, "notes": ["The cut breaks 4.2 Cd–S (2.56 Å) and 4.2 Ga–As (2.46 Å) bonds per nm², for the two new faces together.", "The slab is bare and stoichiometric. A learned potential (PET-OMat) chose its cut and starting positions, from which r²SCAN relaxed it, with its middle held. A reconstruction may have been missed."], "values": {"surface_energy_J_per_m2": 0.55, "ionisation_energy_eV": 5.46, "electron_affinity_eV": 4.46, "ionisation_energy_hse06_eV": 5.67, "electron_affinity_hse06_eV": 4.28, "gap_at_face_eV": 1.0, "tensile_surface_stress_averaged_over_directions_N_per_m": 0.4, "outer_atoms_move_out_from_slab_middle_A": {"Ga": -0.51, "As": 0.22, "S": 0.16, "Cd": -0.37}}, "structure": {"cell": {"a": 4.05, "c": 20.212}, "sites": [["Cd", "3a", 0, 0, 0], ["Ga", "3a", 0, 0, 0.4996], ["As", "3a", 0, 0, 0.8709], ["S", "3a", 0, 0, 0.3844]], "relaxed_in": "r²SCAN", "starting_structure": "a calculated one, made by putting other elements into a structure from the Materials Project or the Crystallography Open Database and relaxing it with the learned potential PET-OMat", "slab": {"atoms": 40, "thickness_A": 20.2, "surface_cell": {"a": 7.01, "b": 7.13, "gamma": 70.9}}}, "ground_state": {"method": "r²SCAN", "program": "dft", "energy_above_hull_meV_per_atom": 12, "magnetic_order": "none"}, "notes_on_the_results": {"notes": ["The remaining notes are on the crystal's structure and ground state.", "At its size, the gap in r²SCAN is typically 20 to 40% too narrow, by our tests, and can be under half the real one."]}, "run_times": {"this_property": ["The learned potential PET-OMat, first guess at the structure, which DFT may not use (4 atoms): 9 s on 4 vCPUs (AMD EPYC).", "The learned potential PET-OMat, screening and relaxations of candidate slabs, 4 runs (at most 128 atoms): from 27 s (1 face) to 2.2 min (12 faces) on 16 vCPUs, summing to 4.4 min.", "r²SCAN relaxation in a fixed cell, 5 runs (cell with vacuum): from 25 s (16 atoms, 36 k-points, 6 steps) to 82 s (40 atoms, 16 k-points, 5 steps) on 16 vCPUs (AMD EPYC), summing to 5.0 min.", "r²SCAN single point, 9 runs: from 28 s (28 atoms, 16 k-points, cell with vacuum) to 3.2 min (56 atoms, 56 k-points, cell with vacuum) on 16 vCPUs (AMD EPYC), summing to 11 min.", "r²SCAN single point, 8 runs: from 15 s (4 atoms, 280 k-points) to 90 s (4 atoms, 2,128 k-points) on 4 vCPUs (AMD EPYC), summing to 5.5 min.", "r²SCAN single point with band energies, 2 runs (cell with vacuum): 75 s (40 atoms, 16 k-points, bands at 20 k-points) and 2.2 min (24 atoms, 112 k-points, bands at 32 k-points) on 16 vCPUs (AMD EPYC).", "r²SCAN single point with band energies (4 atoms, 196 k-points, bands at 1 k-point): 7 s on 4 vCPUs (AMD EPYC).", "HSE06 single point with band energies (4 atoms, 196 k-points, bands at 2 k-points): 26 s on 16 vCPUs (AMD EPYC).", "HSE06 single point, 2 runs (cell with vacuum): 5.2 min (16 atoms, 15 k-points) and 9.5 min (28 atoms, 9 k-points) on 16 vCPUs (AMD EPYC).", "Together these used 11 vCPU-hours.", "These runs were for 4 cuts of its faces together."]}}